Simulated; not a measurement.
{"formula": "Ag4BrF3", "space_group": "Cmmm", "property": "band gap", "method": {"name": "HSE06, without phonons or spin–orbit coupling, but for the values that name the coupling", "program": "dft", "known_error": "In our tests on 80 compounds of Cu or Ag, HSE06 missed the measured gap by 0.35 eV on average, and was usually too narrow."}, "notes": ["The change that spin–orbit coupling makes to the gap is from HSE06 made self-consistent with it.", "The remaining notes are on the crystal's structure and ground state.", "r²SCAN puts Cu's and Ag's filled d levels too high, so such a compound's gap is typically 1 to 2 eV too narrow, and can close."], "values": {"band_gap_eV": 0.97, "gap_type": "direct", "valence_top_at": "Γ", "conduction_bottom_at": "Γ", "least_direct_gap_eV": 0.97, "band_gap_with_spin_orbit_eV": 0.95, "least_direct_gap_with_spin_orbit_eV": 0.95}, "structure": {"cell": {"a": 6.872, "b": 10.062, "c": 3.894}, "sites": [["Ag", "4g", 0.2169, 0, 0], ["Ag", "4j", 0, 0.2348, 0.5], ["Br", "2c", 0.5, 0, 0.5], ["F", "2d", 0, 0, 0.5], ["F", "4e", 0.25, 0.25, 0]], "relaxed_in": "r²SCAN", "starting_structure": "a calculated one from the Alexandria database"}, "ground_state": {"method": "r²SCAN", "program": "dft", "energy_above_hull_meV_per_atom": 36, "band_gap_eV": 0.0, "magnetic_order": "none"}, "notes_on_the_results": {"notes": ["The structure was relaxed as a metal's, since r²SCAN leaves it no gap."]}, "run_times": {"this_property": ["HSE06 single point with band energies, 2 runs (8 atoms, 147 k-points): 27 s (bands at 7 k-points) and 41 s (bands at 5 k-points) on 16 vCPUs (Intel Xeon).", "HSE06 single point (8 atoms, 147 k-points): 31 s on 16 vCPUs (Intel Xeon).", "r²SCAN+SOC single point with band energies (8 atoms, 224 k-points, with a search for the band edges over many further k-points): 27 s on 16 vCPUs (Intel Xeon).", "HSE06+SOC single point with band energies, 2 runs (8 atoms, 147 k-points): 3.6 min (bands at 2 k-points) and 3.9 min (bands at 5 k-points) on 16 vCPUs (Intel Xeon).", "Together these used 2.6 vCPU-hours."]}}